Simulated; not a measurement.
{"material": "CuZn(110) on N-ended TaN(0001) (tungsten carbide structure)", "family": "metal films on conducting carbides and nitrides", "design": {"metal": "CuZn(110)", "substrate": "theta-TaN(0001):N"}, "interface": "CuZn(110) on N-ended TaN(0001) (tungsten carbide structure)", "metal_structure": "caesium chloride", "model": "A clean film on a clean face, at 0 K. It is strained to a common cell with at least six of its atoms to a layer, and never to a smaller one or a multiple of that, even where the two lattices match, so it usually meets the face at many different sites. The work of adhesion is the work to part them, or twice the metal's surface energy if that is less. The contact angle follows from it by the Young–Dupré equation.", "method": "r²SCAN+rVV10 with PAW at 450 eV, in the DFT code. The learned potential PET-MAD searched for the face's reconstruction and the film's placing, and DFT relaxed the lowest that it found, with the ceramic's lower half held and the film's outer layers rigid. There is no dipole correction. Each material's crystal and surface energy, and an insulator's band edges, were calculated once beforehand, and aren't among this design's timed runs.", "check_against_measurements": {"summary": "The work of adhesion was compared with published wetting, mostly read at second hand (Samsonov 1980, Xiao 1996, Nicholas 1998, Frage 2002, and others). Nearly all is of liquid drops, whose works were divided by 0.78, the median ratio of the liquids' measured tensions to the calculated surface energies. Only six pairs on these crystals were scored, too few for a verdict. Changes between Ag, Cu, Co and Ni on TiN were 0.89 J/m² off, against 1.68 for predicting none. The one change of substrate was 2.7 J/m² off, against a single doubtful angle for Co on ZrN, so the least change is supported only for a change of metal. On TiN and TiC, Ag, Cu, Co and Sn came out 0.5 to 1.2 J/m² too high. Pairs that reacted in the laboratory or were disputed were left out, though some are allowed here, such as Co on TiC. The angle was not scored, and the height is unchecked. Those six are all on the rock salt structure. Two that were found later, Cu on Mo₂C and Ag on Ti₂SnC, were missed by 0.1 and 0.2 J/m². The second was calculated to wet fully, so its value is just twice silver's surface energy. The other structures are unchecked, as are films of Sb, Bi and compounds.", "properties": {"work of adhesion": {"bar": "missed, with an error in a change of 1.30 J/m² where at most 0.45 was allowed, on 4 independent changes where 8 were needed", "least_change_taken_as_resolved": "1.5 J/m²"}}}, "warnings": ["This face's ending names its highest atoms, or an ionic crystal's highest cation, which needn't make up its whole outer plane.", "The film is perfectly ordered, and none of its elements is let gather at a face. Its contact angle is only formal."], "work_of_adhesion_J_per_m2": 2.94, "work_to_part_J_per_m2": 2.94, "work_to_part_before_sides_relax_J_per_m2": 4.0, "work_to_part_by_PET_MAD_J_per_m2": 2.27, "given_back_as_sides_relax_J_per_m2": {"film": 0.11, "ceramic": 0.96}, "contact_angle_degrees": 35, "metal_surface_energy_J_per_m2": 1.61, "ceramic_surface_energy_mean_of_both_faces_J_per_m2": 4.51, "first_layer_above_highest_ceramic_atom_angstrom": 1.6, "first_layer_to_nearest_ceramic_atom": {"Cu–Ta": {"least_angstrom": 2.83, "mean_angstrom": 3.06, "film_atoms": 6, "film_atoms_near_the_least": 4, "near_means_within_angstrom": 0.35}, "Cu–N": {"least_angstrom": 1.9, "mean_angstrom": 2.02, "film_atoms": 6, "film_atoms_near_the_least": 6, "near_means_within_angstrom": 0.35}, "Zn–Ta": {"least_angstrom": 2.83, "mean_angstrom": 3.06, "film_atoms": 6, "film_atoms_near_the_least": 4, "near_means_within_angstrom": 0.35}, "Zn–N": {"least_angstrom": 1.9, "mean_angstrom": 2.01, "film_atoms": 6, "film_atoms_near_the_least": 6, "near_means_within_angstrom": 0.35}}, "in_the_top_angstrom_of_a_cell_of_the_bare_face": "1 N", "area_angstrom2": 74.3, "film_principal_strains": [0.0289, 0.0081], "angle_as_laid_between_film_shortest_in_plane_bond_and_face_shortest_repeat_degrees": 19.1, "k_mesh": [5, 2, 1], "crystals": ["TaN is indexed in P-6m2, with a = 2.930 Å, c = 2.880 Å, as DFT relaxed it. It started from the Crystallography Open Database's entry 1538016, which PET-MAD relaxed first.", "CuZn is indexed in Pm-3m, with a = 2.906 Å, as DFT relaxed it. It started from the Crystallography Open Database's entry 9008814, which PET-MAD relaxed first."], "structure_relaxed_by_PET_MAD": {"cell_angstrom": [[-4.395, 2.537, 0.0], [-7.325, -12.686, 0.0], [0.0, 0.0, 25.783]], "elements": ["Ta", "Ta", "Ta", "Ta", "Ta", "Ta", "Ta", "Ta", "Ta", "Ta", "N", "N", "N", "N", "N", "N", "N", "N", "N", "N", "Ta", "Ta", "Ta", "Ta", "Ta", "Ta", "Ta", "Ta", "Ta", "Ta", "N", "N", "N", "N", "N", "N", "N", "N", "N", "N", "Ta", "Ta", "Ta", "Ta", "Ta", "Ta", "Ta", "Ta", "Ta", "Ta", "N", "N", "N", "N", "N", "N", "N", "N", "N", "N", "Zn", "Zn", "Zn", "Zn", "Zn", "Zn", "Cu", "Cu", "Cu", "Cu", "Cu", "Cu", "Zn", "Zn", "Zn", "Zn", "Zn", "Zn", "Cu", "Cu", "Cu", "Cu", "Cu", "Cu", "Zn", "Zn", "Zn", "Zn", "Zn", "Zn", "Cu", "Cu", "Cu", "Cu", "Cu", "Cu", "Zn", "Zn", "Zn", "Zn", "Zn", "Zn", "Cu", "Cu", "Cu", "Cu", "Cu", "Cu"], "positions_angstrom": [[-10.25, -7.615, 5.5], [-8.785, -10.152, 5.5], [-8.785, -5.078, 5.5], [-7.32, -7.615, 5.5], [-7.32, -2.54, 5.5], [-5.855, -5.078, 5.5], [-5.855, -0.003, 5.5], [-4.39, -2.54, 5.5], [-4.39, 2.534, 5.5], [-2.925, -0.003, 5.5], [-8.79, -8.457, 6.962], [-7.325, -10.994, 6.962], [-7.325, -5.92, 6.962], [-5.86, -8.457, 6.962], [-5.86, -3.382, 6.962], [-4.395, -5.92, 6.962], [-4.395, -0.845, 6.962], [-2.93, -3.382, 6.962], [-10.255, -10.994, 6.962], [-1.465, -0.845, 6.962], [-5.86, -10.149, 8.377], [-8.79, -10.149, 8.377], [-4.395, -7.612, 8.377], [-7.325, -7.612, 8.377], [-2.93, -5.075, 8.377], [-5.86, -5.075, 8.377], [-1.465, -2.537, 8.377], [-4.395, -2.537, 8.377], [0.0, 0.0, 8.377], [-2.93, -0.0, 8.377], [-8.79, -8.458, 9.779], [-7.327, -10.996, 9.771], [-7.326, -5.92, 9.786], [-5.859, -8.454, 9.776], [-5.862, -3.379, 9.772], [-4.392, -5.919, 9.789], [-4.392, -0.845, 9.771], [-2.932, -3.382, 9.778], [-2.929, 1.693, 9.79], [-1.464, -0.844, 9.787], [-10.26, -7.608, 11.276], [-8.784, -10.149, 11.284], [-8.783, -5.068, 11.295], [-7.328, -7.608, 11.288], [-7.328, -2.531, 11.287], [-5.862, -5.074, 11.276], [-5.854, 0.001, 11.277], [-4.394, -2.522, 11.28], [-11.724, -10.15, 11.294], [-2.93, 0.003, 11.287], [-8.788, -8.437, 12.524], [-7.32, -10.988, 12.484], [-7.313, -5.91, 12.56], [-5.858, -8.456, 12.462], [-5.855, -3.383, 12.446], [-4.404, -5.909, 12.564], [-4.396, -0.846, 12.499], [-2.933, -3.37, 12.515], [-2.929, 1.696, 12.558], [-1.462, -0.855, 12.568], [-9.68, -9.408, 14.044], [-10.12, -6.399, 14.314], [-14.013, -9.779, 14.101], [-13.337, -15.781, 14.326], [-13.695, -12.621, 14.082], [-17.589, -16.053, 14.085], [-11.912, -8.238, 14.373], [-7.857, -7.569, 14.162], [-11.74, -10.902, 14.163], [-15.473, -14.499, 14.104], [-11.57, -13.935, 14.373], [-15.448, -17.395, 14.148], [-11.989, -9.642, 16.286], [-12.143, -6.58, 16.187], [-11.718, -12.416, 16.224], [-15.594, -15.88, 16.172], [-15.872, -13.029, 16.199], [-15.478, -18.869, 16.197], [-10.012, -7.997, 16.159], [-17.622, -17.477, 16.156], [-9.711, -10.796, 16.11], [-13.614, -14.15, 16.138], [-14.004, -11.272, 16.153], [-13.488, -17.278, 16.215], [-9.852, -9.355, 18.228], [-10.096, -6.395, 18.228], [-14.002, -9.778, 18.228], [-13.514, -15.698, 18.228], [-13.758, -12.738, 18.228], [-17.665, -16.121, 18.228], [-12.049, -8.086, 18.228], [-7.898, -7.663, 18.228], [-11.805, -11.046, 18.228], [-15.711, -14.429, 18.228], [-11.561, -14.006, 18.228], [-15.467, -17.39, 18.228], [-11.927, -9.566, 20.283], [-12.171, -6.606, 20.283], [-11.683, -12.526, 20.283], [-15.589, -15.91, 20.283], [-15.833, -12.949, 20.283], [-15.345, -18.87, 20.283], [-9.974, -7.875, 20.283], [-17.543, -17.601, 20.283], [-9.73, -10.835, 20.283], [-13.636, -14.218, 20.283], [-13.88, -11.258, 20.283], [-13.392, -17.178, 20.283]]}, "structure_relaxed_by_DFT": {"cell_angstrom": [[-4.395, 2.537, 0.0], [-7.325, -12.686, 0.0], [0.0, 0.0, 25.783]], "elements": ["Ta", "Ta", "Ta", "Ta", "Ta", "Ta", "Ta", "Ta", "Ta", "Ta", "N", "N", "N", "N", "N", "N", "N", "N", "N", "N", "Ta", "Ta", "Ta", "Ta", "Ta", "Ta", "Ta", "Ta", "Ta", "Ta", "N", "N", "N", "N", "N", "N", "N", "N", "N", "N", "Ta", "Ta", "Ta", "Ta", "Ta", "Ta", "Ta", "Ta", "Ta", "Ta", "N", "N", "N", "N", "N", "N", "N", "N", "N", "N", "Zn", "Zn", "Zn", "Zn", "Zn", "Zn", "Cu", "Cu", "Cu", "Cu", "Cu", "Cu", "Zn", "Zn", "Zn", "Zn", "Zn", "Zn", "Cu", "Cu", "Cu", "Cu", "Cu", "Cu", "Zn", "Zn", "Zn", "Zn", "Zn", "Zn", "Cu", "Cu", "Cu", "Cu", "Cu", "Cu", "Zn", "Zn", "Zn", "Zn", "Zn", "Zn", "Cu", "Cu", "Cu", "Cu", "Cu", "Cu"], "positions_angstrom": [[-10.25, -7.615, 5.5], [-8.785, -10.152, 5.5], [-8.785, -5.078, 5.5], [-7.32, -7.615, 5.5], [-7.32, -2.54, 5.5], [-5.855, -5.078, 5.5], [-5.855, -0.003, 5.5], [-4.39, -2.54, 5.5], [-4.39, 2.534, 5.5], [-2.925, -0.003, 5.5], [-8.79, -8.457, 6.962], [-7.325, -10.994, 6.962], [-7.325, -5.92, 6.962], [-5.86, -8.457, 6.962], [-5.86, -3.382, 6.962], [-4.395, -5.92, 6.962], [-4.395, -0.845, 6.962], [-2.93, -3.382, 6.962], [-10.255, -10.994, 6.962], [-1.465, -0.845, 6.962], [-5.86, -10.149, 8.377], [-8.79, -10.149, 8.377], [-4.395, -7.612, 8.377], [-7.325, -7.612, 8.377], [-2.93, -5.075, 8.377], [-5.86, -5.075, 8.377], [-1.465, -2.537, 8.377], [-4.395, -2.537, 8.377], [0.0, 0.0, 8.377], [-2.93, 0.0, 8.377], [-8.788, -8.458, 9.781], [-7.329, -10.997, 9.778], [-7.326, -5.921, 9.792], [-5.859, -8.456, 9.781], [-5.864, -3.381, 9.776], [-4.395, -5.923, 9.792], [-4.393, -0.845, 9.78], [-2.93, -3.383, 9.782], [-2.931, 1.69, 9.79], [-1.464, -0.844, 9.79], [-10.258, -7.613, 11.27], [-8.791, -10.155, 11.282], [-8.783, -5.071, 11.293], [-7.321, -7.612, 11.279], [-7.331, -2.536, 11.284], [-5.864, -5.083, 11.267], [-5.851, 0.001, 11.27], [-4.396, -2.531, 11.279], [-11.726, -10.156, 11.281], [-2.93, 0.004, 11.281], [-8.791, -8.436, 12.508], [-7.326, -10.981, 12.461], [-7.314, -5.925, 12.57], [-5.858, -8.474, 12.455], [-5.864, -3.388, 12.432], [-4.4, -5.914, 12.567], [-4.396, -0.858, 12.484], [-2.933, -3.372, 12.505], [-2.931, 1.689, 12.559], [-1.456, -0.862, 12.563], [-9.539, -9.401, 14.092], [-10.149, -6.394, 14.309], [-14.0, -9.784, 14.087], [-13.242, -15.85, 14.317], [-13.668, -12.607, 14.058], [-17.557, -15.962, 14.089], [-11.834, -8.289, 14.347], [-7.818, -7.468, 14.059], [-11.682, -10.844, 14.099], [-15.332, -14.542, 14.11], [-11.566, -13.93, 14.345], [-15.485, -17.416, 14.128], [-12.01, -9.654, 16.269], [-12.145, -6.555, 16.119], [-11.734, -12.399, 16.181], [-15.582, -15.887, 16.157], [-15.842, -13.046, 16.179], [-15.479, -18.885, 16.174], [-10.03, -7.989, 16.17], [-17.599, -17.46, 16.128], [-9.721, -10.805, 16.11], [-13.586, -14.176, 16.095], [-14.026, -11.269, 16.136], [-13.486, -17.271, 16.234], [-9.855, -9.36, 18.196], [-10.099, -6.399, 18.196], [-14.005, -9.782, 18.196], [-13.517, -15.703, 18.196], [-13.761, -12.742, 18.196], [-17.668, -16.126, 18.196], [-12.052, -8.091, 18.196], [-7.902, -7.668, 18.196], [-11.808, -11.051, 18.196], [-15.714, -14.434, 18.196], [-11.564, -14.011, 18.196], [-15.47, -17.394, 18.196], [-11.93, -9.571, 20.251], [-12.174, -6.611, 20.251], [-11.686, -12.531, 20.251], [-15.592, -15.914, 20.251], [-15.836, -12.954, 20.251], [-15.348, -18.874, 20.251], [-9.977, -7.879, 20.251], [-17.546, -17.606, 20.251], [-9.733, -10.84, 20.251], [-13.639, -14.223, 20.251], [-13.883, -11.262, 20.251], [-13.395, -17.183, 20.251]]}, "run_times": ["search of a film's placings with PET-MAD (108 atoms): 92 s on 16 vCPUs (AMD EPYC).", "r²SCAN+rVV10 relaxation of a slab, 5 runs (48 to 108 atoms): 23 to 324 s each on 16 vCPUs (AMD EPYC)."]}